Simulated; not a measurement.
{"formula": "Sr2RhTeO6", "space_group": "C2/m", "property": "Bader charges", "method": {"name": "r²SCAN, with Bader's analysis of the density", "program": "our DFT code", "known_error": "In our tests on over 100 crystals, our DFT code's and VASP's mean charges of an element differed by 0.01 e in the median, and by about 0.3 e at most, in perchlorates, where our DFT code's match a calculation with all the electrons."}, "notes": ["Sites are numbered by element in the order of the structure's list, and are given only where an element's atoms differ by 0.05 e or more.", "A Bader charge is not an oxidation state: in a salt it's usually smaller, and in an alloy it also counts how the atoms share the space.", "Our own script averages the atoms' charges, and gives any maximum of the density on a bond between two like atoms of a non-metal or metalloid to those atoms.", "The values leave out spin–orbit coupling.", "The remaining notes are on the crystal's structure and ground state.", "The magnetic orders were compared without spin–orbit coupling, which is strong on Rh, and can change which is lowest.", "r²SCAN can choose the wrong magnetic order, or give one to a crystal that really has none."], "caution": "The crystal's structure or ground state is in some doubt; see the notes after the results.", "values": {"mean_charges_e": {"Sr": 1.62, "Rh": 0.93, "Te": 3.32, "O": -1.25}, "charges_of_unlike_sites_e": {"O1": -1.32, "O2": -1.21}, "mean_basin_volumes_Å3": {"Sr": 16.3, "Rh": 17.3, "Te": 8.9, "O": 13.2}}, "structure": {"cell": {"a": 10.849, "b": 5.404, "c": 4.955, "beta": 108.2}, "sites": [["Sr", "4i", 0.2284, 0, 0.7164], ["Rh", "2a", 0, 0, 0], ["Te", "2d", 0, 0.5, 0.5], ["O", "4i", 0.3293, 0, 0.2347], ["O", "8j", 0.0722, 0.25, 0.3024]], "relaxed_in": "r²SCAN", "starting_structure": "a calculated one from the Alexandria database"}, "ground_state": {"method": "r²SCAN", "program": "our DFT code", "energy_above_hull_meV_per_atom": 87, "magnetic_order": "antiferromagnetic"}, "notes_on_the_results": {"notes": ["The remaining notes are on the crystal's structure and ground state.", "Without a U, the gap in r²SCAN of a compound with moments on an open d shell can be several times too narrow."]}, "run_times": {"this_property": ["Our DFT code, r²SCAN single point with Bader charges (20 atoms, 168 k-points, spin-polarised): 74 s on 16 vCPUs (AMD EPYC)."]}}